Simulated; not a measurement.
{"formula": "CsFePuCl6", "space_group": "C2", "property": "magnetic ground state among collinear orders", "method": {"name": "r²SCAN+U (U = 2.5 eV on Fe and 1 eV on Pu)", "program": "dft", "known_error": "On oxides and halides with a U in our tests, it told rightly whether a magnet has a net moment or is an antiferromagnet in 158 of 184, missed measured ordered moments by 0.3 μB on average, and gave an order to 10 of 11 that really have none."}, "notes": ["The moments are spins alone, and a site's is that within a sphere whose radius is about 0.4 of its atom's shortest bond.", "A label such as Cl2 counts that element's sites, in the structure's order.", "The values with spin–orbit coupling rest on a further run, with no atom moved and the spins started along c. All the others leave it out. A small change in an actinide's spin doesn't show that the coupling matters little.", "The moments on plutonium are the spins alone, without the orbital moment, which opposes the spin and is usually as large or larger. The real moments on plutonium, and their order, may be quite different, or they may vanish. With five 5f electrons plutonium's real moment is about 1 μB at most, and with six it is zero, so a larger spin here doesn't mean a larger real moment.", "In our tests on five chlorides and bromides, the gap in r²SCAN with a U was up to 1.5 eV too narrow.", "With spin–orbit coupling a gap in r²SCAN+U is usually too narrow, so it needn't be nearer the real one than the gap without."], "caution": "Some of these results are doubtful; see the notes after them.", "values": {"magnetic_order": "ferrimagnetic", "kind_of_order_is_decided_in_this_method": false, "net_moment_μB_per_formula_unit": 1.0, "magnetisation_T": 0.037, "site_moments_μB": {"Fe": -3.62, "Pu": 4.71, "Cl2": -0.04, "Cl3": -0.05, "Cl1": -0.04}, "with_spin_orbit": {"sizes_of_spin_moments_μB": {"Fe": 3.62, "Pu": 4.55}, "net_spin_moment_μB_per_formula_unit": 0.86}, "without_it_on_the_same_k_points": {"sizes_of_spin_moments_μB": {"Fe": 3.62, "Pu": 4.71}, "net_spin_moment_μB_per_formula_unit": 1.0}, "list_of_orders": [{"order": "the ground state's order (spins opposed in all of the Fe–Pu pairs at 3.90 Å, all at 3.98 Å and none of the Fe–Fe pairs at 7.77 Å)", "energy_meV_per_magnetic_atom": -5.6}, {"order": "spins opposed in all of the Fe–Pu pairs at 3.90 Å, all at 3.98 Å and all of the Fe–Fe pairs at 7.77 Å", "energy_meV_per_magnetic_atom": -5.5}, {"order": "spins opposed in none of the Fe–Pu pairs at 3.90 Å, all at 3.98 Å and none of the Fe–Fe pairs at 7.77 Å", "energy_meV_per_magnetic_atom": -4.9}, {"order": "parallel spins", "energy_meV_per_magnetic_atom": 0}]}, "structure": {"cell": {"a": 6.782, "b": 11.94, "c": 7.775, "beta": 91.09}, "sites": [["Cs", "2a", 0, 0, 0], ["Fe", "2b", 0, 0.3363, 0.5], ["Pu", "2b", 0, 0.6633, 0.5], ["Cl", "4c", 0.1309, 0.4894, 0.308], ["Cl", "4c", 0.1638, 0.1935, 0.3059], ["Cl", "4c", 0.2004, 0.8231, 0.3167]], "relaxed_in": "r²SCAN+U (U = 2.5 eV on Fe and 1 eV on Pu)", "starting_structure": "a calculated one from the Alexandria database"}, "ground_state": {"method": "r²SCAN+U", "program": "dft", "energy_above_hull_meV_per_atom": 40}, "notes_on_the_results": {"notes": ["By their coarse meshes of k-points, the list's energies can be several meV off.", "The crystal's relaxation began in space group P312 with 9 atoms in the primitive cell, and didn't keep that symmetry.", "The magnetic order is undecided, since the lowest states are too close to rank with confidence. One of them has opposed spins and no net moment, and the values are for another. Spins are opposed in all of the Fe–Pu pairs at 3.90 Å and in all at 3.97 Å.", "This is the lowest state found from 12 collinear starts. The list's distances and energies, per Fe or Pu atom, are from rougher runs with fewer k-points, on the structure relaxed from parallel spins. With the two compared states relaxed and with the full k-points, this state lies 5.6 meV per Fe or Pu atom below parallel spins. The list leaves out further states, from −3.9 up.", "The electrons with a U may settle in several states, and this is the lowest that a search found in this cell. The orbitals with a U have less symmetry than the starting structure, and the atoms were free to follow. An order of f orbitals can distort a crystal far more here than it really does."]}}